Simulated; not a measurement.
{"formula": "Ga4B6O15", "space_group": "R3", "property": "electronic permittivity and Born charges", "method": {"name": "HSE06 perturbation theory, with the ions held, on the structure from r²SCAN", "program": "dft", "known_error": "In our tests of HSE06 on 19 crystals without moments, the electronic permittivity was typically 2% from the measured one, and at worst 35% too low."}, "notes": ["The indices and the reflectance, at normal incidence, hold well below the gap and above the vibrations, and the polarisability is by Clausius and Mossotti's relation. A single permittivity is a mean over directions, and the single index and the reflectance follow from the mean electronic permittivity. The principal indices are listed lowest first, and the birefringence is their spread.", "Tensors have x along a and y in the plane of a and b, and a Born tensor is that of the atom at its site's listed position, with a row for each direction of the field. An element's sites are numbered in the structure's order.", "The structure's stability wasn't tested in HSE06.", "The remaining notes are on the crystal's structure and ground state.", "The gap in r²SCAN is typically 20 to 30% too narrow, by our tests."], "values": {"electronic_permittivity": 2.71, "refractive_index": 1.64, "principal_refractive_indices": [1.624, 1.624, 1.686], "birefringence": 0.062, "reflectance_below_the_gap": 0.059, "electronic_polarisability_Å3_per_formula_unit": 23.1, "electronic_permittivity_tensor": [[2.64, 0, 0], [0, 2.64, 0], [0, 0, 2.84]], "born_charges_e": [{"site": "Ga1", "mean": 3.21, "tensor": [[3.14, -0.2, 0], [0.2, 3.14, 0], [0, 0, 3.35]]}, {"site": "Ga2", "mean": 3.23, "tensor": [[3.07, -0.35, -0.18], [-0.5, 3.32, 0.3], [-0.08, -0.03, 3.31]]}, {"site": "B1", "mean": 2.3, "tensor": [[1.29, 0.65, 0.01], [0.87, 2.76, 0.47], [0, 0.29, 2.84]]}, {"site": "B2", "mean": 2.3, "tensor": [[2.58, 0.5, 0.37], [0.32, 1.22, -0.5], [0.04, -0.63, 3.09]]}, {"site": "O1", "mean": -1.9, "tensor": [[-2.36, -0.24, 0.86], [-0.49, -1.53, 0.17], [0.75, -0.03, -1.82]]}, {"site": "O2", "mean": -1.78, "tensor": [[-2.5, -0.46, -0.32], [-0.19, -1.17, 0.14], [-0.25, 0.3, -1.67]]}, {"site": "O3", "mean": -1.84, "tensor": [[-1.19, -0.35, 0.54], [-0.42, -1.63, 0.19], [0.53, 0.04, -2.72]]}, {"site": "O4", "mean": -1.61, "tensor": [[-0.71, -0.08, 0.18], [-0.1, -1.56, -0.52], [0.29, -0.56, -2.55]]}, {"site": "O5", "mean": -1.76, "tensor": [[-2.5, -0.15, -0.2], [-0.11, -1.19, -0.24], [-0.09, -0.3, -1.6]]}]}, "structure": {"cell": {"a": 11.854, "c": 6.572}, "sites": [["Ga", "3a", 0, 0, 0], ["Ga", "9b", 0.0283, 0.7707, 0.0593], ["B", "9b", 0.1832, 0.0448, 0.3174], ["B", "9b", 0.1953, 0.725, 0.3241], ["O", "9b", 0.0538, 0.1528, 0.1888], ["O", "9b", 0.0717, 0.6842, 0.2629], ["O", "9b", 0.1542, 0.1201, 0.8558], ["O", "9b", 0.1614, 0.0337, 0.5264], ["O", "9b", 0.1779, 0.7968, 0.9006]], "relaxed_in": "r²SCAN", "starting_structure": "a guess, made by putting other elements into another crystal's structure, and relaxing or resizing it with learned potentials"}, "ground_state": {"method": "r²SCAN", "program": "dft", "energy_above_hull_meV_per_atom": 29, "magnetic_order": "none"}, "run_times": {"this_property": ["HSE06 single point (25 atoms, 3×3×3 k-mesh): 23 s on 16 vCPUs (Intel Xeon).", "HSE06 DFPT permittivity and Born charges with their ground state (25 atoms, 3×3×3 k-mesh, further k-points of its own for the field's response): 73 s on 16 vCPUs (AMD EPYC).", "Together these used 26 vCPU-minutes."]}}